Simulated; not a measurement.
{"formula": "SnBi", "space_group": "Imm2", "property": "optical response and colour of a metal", "method": {"name": "r²SCAN+rVV10", "program": "dft", "known_error": "In our tests on 21 metals, its reflectance near 633 nm missed the measured one by 4 percentage points in the median, but by 19 to 28 in copper, TiN and AuAl₂, and in an earlier test by 38 in VN."}, "notes": ["The spectrum is that of independent particles, without local fields or spin–orbit coupling. The free electrons' damping isn't calculated, but taken as 0.1 eV. The transitions between bands are smeared by 0.1 eV, and their lifetimes, which would smooth peaks and dips, are left out.", "A reflectance is a flat surface's at normal incidence, and the colour is that of its mirror reflection in daylight. They and ε are means over polarisations. The film is free-standing and has that mean ε, and the sunlight is AM1.5G. The sphere is far smaller than the wavelength, and a value for a range is a mean over photon energy.", "The lowest plasmon is taken as the first energy at which ε₁ rises through zero with an ε₂ under 2, or under 5 if that zero is sharp. The strongest peak of energy loss can lie far higher. Over 8 eV ε₁ often grazes zero, so the plasmon can be many eV wide, and another zero could have counted. Its energy hasn't been tested against measurement."], "caution": "The crystal's structure or ground state is in some doubt; see the notes after the results.", "values": {"unscreened_plasma_energy_of_free_electrons_eV": 8.64, "least_unscreened_plasma_energy_over_polarisations_eV": 8.41, "polarisation_of_plasmon_and_onset": "none, as they are those of the mean ε", "lowest_plasmon_eV": 14.16, "interband_onset_eV": null, "reflectance_percent": {"450 nm": 83, "550 nm": 86, "633 nm": 87, "650 nm": 87}, "permittivity_at_633_nm": {"ε1": -31, "ε2": 15}, "interband_ε2": {"0.5 eV": 115, "0.75 eV": 71, "1 eV": 62, "1.25 eV": 38, "1.5 eV": 28, "2 eV": 13, "3 eV": 5.5, "5 eV": 4.3}, "plasmonic_quality_−ε1/ε2_at_633_nm": 2.1, "colour_CIELAB": {"L*": 94, "a*": -1, "b*": 2, "C*": 2}, "sunlight_absorbed_by_an_opaque_piece_percent": 14, "daylight_through_a_10_nm_film_percent": 20, "width_of_hyperbolic_range_eV": 0.0, "absorption_of_a_small_sphere_in_water_um2_per_um3": {"400 to 700 nm": 7.7, "700 to 1350 nm": 1.3}, "mean_interband_ε2_from_800_to_2500_nm": 58}, "structure": {"cell": {"a": 6.049, "b": 6.179, "c": 3.248}, "sites": [["Sn", "2a", 0, 0, 0], ["Bi", "2b", 0, 0.5, 0.2129]], "relaxed_in": "r²SCAN+rVV10", "starting_structure": "a calculated one from the Alexandria database"}, "ground_state": {"method": "r²SCAN+rVV10", "program": "dft", "energy_above_hull_meV_per_atom": 93, "magnetic_order": "none"}, "notes_on_the_results": {"notes": ["The free electrons' plasma energy is 8.64 eV (9.1 along a, 8.4 along b and 8.4 along c). With the transitions between bands, the lowest plasmon lies at 14.16 eV, where the mean ε₁ rises through zero and ε₂, with the free electrons' part, is 0.37.", "Up to 8 eV, the mean ε₂ of the transitions between bands has a local peak of 6.9 at 3.8 eV. It is already over 1 at 0.3 eV, the lowest energy that is looked at, so no onset is given. A clear window, in which it stays under 1 just above the plasmon, is looked for only where the plasmon lies under 5 eV.", "At 633 nm, by axis, ε is −33 + 12i along a, −35 + 11i along b and −26 + 22i along c. Depending on the polarisation, it reflects 90% along a, 91% along b and 79% along c, a contrast of 12 points.", "Between 0.5 and 5 eV, a small sphere of it in water absorbs with its most prominent peak at 4.04 eV, where its cross-section for each volume is 89 μm² per μm³ and ε is −3.6 + 2.4i for the polarisation that absorbs most. The sphere's plasmon needs ε₁ near −3.5 and a small ε₂.", "The remaining notes are on the crystal's structure and ground state.", "Another structure of this formula, one built by analogy in space group Fm-3m, lies 25 meV per atom below the crystal."]}, "run_times": {"this_property": ["r²SCAN+rVV10 single point with independent-particle optics (2 atoms, 1,029 k-points, 34 bands, k·p interpolation between the k-points): 72 s on 4 vCPUs (Intel Xeon)."]}}